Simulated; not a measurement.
{"formula": "AcNi2Ir3", "space_group": "P6/mmm", "property": "relaxed structure and formation energy", "method": {"name": "r²SCAN", "program": "our DFT code", "known_error": "On alloys and other crystals with few anions or none in our tests, it missed measured formation enthalpies by 0.05 eV per atom and volumes by 1.5% on average."}, "notes": ["A learned potential took the relaxation's first steps, and DFT finished it. No distortion of lower symmetry was looked for, except any that an order of spins or orbitals brings, so the crystal may be unstable against one.", "The values with spin–orbit coupling rest on a further run, with no atom moved. All the others leave it out. In our tests on six compounds, our DFT code and VASP differed by 0.01 eV per atom on average in the coupling's effect on the formation energy.", "The hull is built from a list of measured and predicted phases of these elements, in the same method. Most of those were relaxed by a learned potential and then loosely by DFT, which in a few left the potential's cell as it was.", "In our tests the cohesive energies of 22 transition metals missed by 0.4 eV per atom on average, and a compound carries its elements' errors in proportion.", "The states at the Fermi level are averaged over about 0.1 eV.", "The formation energy is relative to fcc Ac, ferromagnetic fcc Ni and fcc Ir.", "Our list of phases has no other structure of this formula, so none was compared.", "Actinium has no stable isotope, so this crystal is radioactive."], "structure": {"cell": {"a": 5.344, "c": 4.046}, "sites": [["Ac", "1a", 0, 0, 0], ["Ni", "2c", "1/3", "2/3", 0], ["Ir", "3g", 0.5, 0, 0.5]], "relaxed_in": "r²SCAN", "before_relaxation": {"source": "a calculated one from the Alexandria database", "space_group": "P6/mmm", "cell": {"a": 5.371, "c": 4.094}, "sites": [["Ac", "1a", 0, 0, 0], ["Ni", "2c", "1/3", "2/3", 0], ["Ir", "3g", 0.5, 0, 0.5]]}}, "values": {"formation_energy_eV_per_atom": -0.401, "energy_above_hull_meV_per_atom": 0, "cohesive_energy_eV_per_atom": 6.1, "band_gap_eV": 0.0, "states_at_fermi_level_per_eV_per_atom": 0.82, "unenhanced_sommerfeld_coefficient_mJ_per_K2_per_mol_of_atoms": 1.92, "density_g_per_cm3": 15.28, "volume_Å3_per_atom": 16.68, "magnetic_order": "none", "formation_energy_with_spin_orbit_eV_per_atom": -0.419, "band_gap_with_spin_orbit_eV": 0.0, "states_at_fermi_level_with_spin_orbit_per_eV_per_atom": 0.82, "dimensions_of_bonding": 3, "is_polar": false, "nearest_neighbours_Å": {"Ni–Ir": 2.54, "Ac–Ni": 3.09}, "neighbours": {"Ac": "6 Ni at 3.09 Å, 12 Ir at 3.35 Å and 2 Ac at 4.05 Å", "Ni": "6 Ir at 2.54 Å, 3 Ac at 3.09 Å and 3 Ni at 3.09 Å", "Ir": "4 Ni at 2.54 Å, 4 Ir at 2.67 Å and 4 Ac at 3.35 Å [icosahedron]"}, "lowest_mixture_of_other_formulas": [{"formula": "Ac2Ni5Ir5", "space_group": "Pmmm", "share_of_atoms": 0.667, "formation_energy_eV_per_atom": -0.367, "structure_is_from": "Alexandria"}, {"formula": "Ac2Ni2Ir5", "space_group": "R-3m", "share_of_atoms": 0.25, "formation_energy_eV_per_atom": -0.468, "structure_is_by_analogy": true}, {"formula": "Ir", "share_of_atoms": 0.083}], "energy_above_that_mixture_meV_per_atom": -39}, "notes_on_the_results": {"notes": ["The relaxed crystal is itself among the listed phases, one from Alexandria.", "No lower state came from starting with parallel or opposed spins."]}, "run_times": {"relaxation_and_ground_state": ["The learned potential PET-OMat, first guess at the structure, which DFT may not use (6 atoms): 12 s on 4 vCPUs (Intel Xeon).", "Our DFT code, r²SCAN single point, 12 runs: from 12 s (6 atoms, 441 k-points, light settings) to 2.2 min (6 atoms, 441 k-points, spin-polarised, light settings) on 4 vCPUs (Intel Xeon), summing to 9.2 min.", "Our DFT code, r²SCAN single point, 2 runs (12 atoms, spin-polarised, light settings): 22 s (240 k-points) and 28 s (216 k-points) on 16 vCPUs (Intel Xeon).", "Our DFT code, r²SCAN relaxation (6 atoms, 441 k-points, 5 steps): 54 s on 4 vCPUs (Intel Xeon).", "Our DFT code, r²SCAN single point with band energies (6 atoms, 640 k-points, bands at 171 k-points): 73 s on 4 vCPUs (Intel Xeon).", "Our DFT code, r²SCAN single point with density of states (6 atoms, 252 k-points, 2,016-point k-mesh for the density of states): 19 s on 4 vCPUs (Intel Xeon).", "Our DFT code, r²SCAN+SOC single point with density of states (6 atoms, 252 k-points, 2,016-point k-mesh for the density of states): 64 s on 16 vCPUs (Intel Xeon).", "Together these used 78 vCPU-minutes."]}}